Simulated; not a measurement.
{"formula": "NaNO2", "space_group": "Imm2", "property": "orbital make-up of the electronic states", "method": {"name": "r²SCAN, with Löwdin's projections of the states", "program": "our DFT code", "known_error": "In our tests on 61 crystals, our DFT code and VASP agreed within 0.05 eV on a centre and 1 point on a share nine times in ten, but another choice of orbitals often changes a share by 10 to 60% of itself, and typically moves a centre by 0.1 eV, or by 0.3 for an early metal's d and 0.7 for a metal's p."}, "notes": ["Our DFT code projects the states on free atoms' orbitals, made orthogonal by Löwdin's method, and our own script averages over energy, so counts and shares are approximate.", "A shell's centre is the mean energy of the middle 80% of its filled states, over all its element's atoms, and its marks are the means around their 10% and 90% points. Its count includes its share of the bonds, so a formally empty shell has one too.", "What a shell has below the lowest energy that is counted, as in the 2s bands of N, O and F, is left out, so its count can be short.", "Energies are from the valence-band top, and states are counted down to −12 eV. A shell may have gaps between its marks, so its centre is a mean and needn't be a level. Weight in a distant band can pull a mark far out, and the centre too.", "The shares of the highest filled and the lowest empty state are means over any states that are degenerate with them. Those within 0.3 eV can differ, since a flatter band nearby can outweigh that state.", "The rest of the states lies in shells that aren't named, such as most elements' outer s, or in no orbital, as between the atoms. Most metals' empty p shells aren't projected on, so their neighbours' counts and shares take in part of that weight.", "The remaining notes are on the crystal's structure and ground state.", "The gap in r²SCAN is typically 20 to 30% too narrow, by our tests."], "structure": {"cell": {"a": 3.489, "b": 5.388, "c": 5.515}, "sites": [["Na", "2a", 0, 0, 0], ["N", "2a", 0, 0, 0.464], ["O", "4d", 0, 0.196, 0.5876]], "relaxed_in": "r²SCAN", "starting_structure": "a measured one from the Crystallography Open Database"}, "values": {"filled_shells": {"N 2p": {"electrons_per_atom": 2.5, "centre_eV": -5.84, "lower_mark_eV": -7.0, "upper_mark_eV": -0.4}, "O 2p": {"electrons_per_atom": 4.5, "centre_eV": -3.63, "lower_mark_eV": -8.1, "upper_mark_eV": -0.4}}, "shares_within_0.3_eV_of_the_valence_band_top_percent": {"O 2p": 62, "N 2p": 21, "the rest": 17}, "shares_within_0.3_eV_of_the_conduction_band_bottom_percent": {"N 2p": 50, "O 2p": 45, "the rest": 5}, "shares_of_the_highest_filled_state_percent": {"O 2p": 62, "N 2p": 22, "the rest": 16}, "shares_of_the_lowest_empty_state_percent": {"N 2p": 50, "O 2p": 43, "the rest": 6}}, "ground_state": {"method": "r²SCAN", "program": "our DFT code", "energy_above_hull_meV_per_atom": 29, "magnetic_order": "none"}, "run_times": {"this_property": ["Our DFT code, r²SCAN single point with density of states (4 atoms, 9×9×9 k-mesh, 19×19×19 k-mesh for the density of states): 9 s on 16 vCPUs (AMD EPYC)."]}}